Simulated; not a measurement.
{"formula": "Pb3GeO5", "space_group": "P2_1", "property": "Seebeck coefficient against doping and temperature", "of": {"carriers": "electrons"}, "method": {"name": "Boltzmann equation at a constant relaxation time, on r²SCAN's bands with spin–orbit coupling", "program": "The DFT code and BoltzTraP2 26.3.1", "known_error": "In our only tests with gaps over 1 eV in r²SCAN, on three oxides and TiCoSb, whose gaps reach 2.2 eV, it fell short of all 14 measured coefficients, typically by a third. Our checks add no k-points between the lines that a note describes, so a value can occasionally be off by several times what they show, above all where many bands cross near an edge, as in a supercell."}, "notes": ["Each mass is that of one parabolic band with as many electrons and the same conductivity or Seebeck coefficient.", "The values without an axis are for grains of all orientations side by side. In so low a symmetry the axes are the conductivity's principal ones, which are found anew at each doping and temperature.", "While one sign of carrier conducts, the coefficient depends on how the relaxation time changes with energy, and not on its length. The second set of values has scattering in proportion to the density of states, which in doped crystals missed measurements by more, nearly always falling short, and sometimes had the wrong sign.", "The highest power factor is sought among the dopings of 10¹⁷ to 10²¹ per cm³ that give the coefficient the carriers' own sign, and leave the Fermi level within 0.5 eV of the gap.", "Doping only moves the Fermi level in the static crystal's bands, which is crude at 10²¹ per cm³. Phonon drag and polarons are left out, and whether the crystal can be so doped or so heated isn't calculated.", "The remaining notes are on the crystal's structure and ground state.", "The gap in r²SCAN is typically 20 to 30% too narrow, by our tests.", "With spin–orbit coupling a gap in r²SCAN is usually too narrow, so it needn't be nearer the real one than the gap without."], "caution": "The crystal's structure or ground state is in some doubt; see the notes after the results.", "values": {"net_doping_per_cm3": [1e+18, 1e+19, 1e+20, 1e+21], "seebeck_coefficient_microvolt_per_K": {"300 K": [-492, -295, -118, -36], "600 K": [-580, -383, -195, -71], "900 K": [-640, -442, -251, -100]}, "seebeck_coefficient_with_scattering_by_density_of_states_microvolt_per_K": {"300 K": [-456, -260, -83, 6], "600 K": [-528, -330, -140, -1], "900 K": [-574, -376, -182, -21]}, "seebeck_coefficient_by_axis_microvolt_per_K": {"best conducting": {"300 K": [-488, -292, -115, -33], "600 K": [-576, -379, -191, -64], "900 K": [-633, -436, -244, -90]}, "second": {"300 K": [-486, -290, -110, -49], "600 K": [-569, -371, -185, -86], "900 K": [-638, -441, -258, -116]}, "third": {"300 K": [-520, -322, -138, -27], "600 K": [-613, -415, -222, -66], "900 K": [-663, -464, -263, -106]}}, "conductivity_over_relaxation_time_1e18_per_ohm_m_s": {"300 K": [0.036, 0.36, 3.5, 25], "600 K": [0.034, 0.33, 3.2, 24], "900 K": [0.03, 0.29, 2.8, 21]}, "conductivity_over_relaxation_time_by_axis_1e18_per_ohm_m_s": {"best conducting": {"300 K": [0.066, 0.65, 6.3, 42], "600 K": [0.06, 0.59, 5.7, 39], "900 K": [0.051, 0.51, 4.9, 34]}, "second": {"300 K": [0.028, 0.28, 2.6, 21], "600 K": [0.024, 0.24, 2.3, 19], "900 K": [0.021, 0.2, 2.0, 17]}, "third": {"300 K": [0.014, 0.14, 1.6, 13], "600 K": [0.017, 0.17, 1.8, 12], "900 K": [0.017, 0.17, 1.7, 12]}}, "fermi_level_above_the_conduction_band_bottom_eV": {"300 K": [-0.09, -0.02, 0.07, 0.3], "600 K": [-0.22, -0.1, 0.04, 0.28], "900 K": [-0.39, -0.21, -0.02, 0.25]}, "conductivity_mass_in_electron_masses": {"300 K": [0.79, 0.79, 0.8, 1.1], "600 K": [0.84, 0.84, 0.87, 1.2], "900 K": [0.95, 0.96, 0.99, 1.3]}, "seebeck_mass_in_electron_masses": {"300 K": [0.99, 0.98, 0.95, 1.2], "600 K": [0.98, 0.98, 0.99, 1.2], "900 K": [1.0, 1.0, 1.1, 1.2]}, "highest_power_factor_over_relaxation_time_1e10_W_per_m_K2_s": {"300 K": 4.9, "600 K": 13, "900 K": 23}, "doping_at_that_power_factor_per_cm3": {"300 K": 7e+19, "600 K": 3e+20, "900 K": 4e+20}, "seebeck_coefficient_at_that_power_factor_microvolt_per_K": {"300 K": -143, "600 K": -130, "900 K": -144}, "gap_of_these_bands_eV": 2.59}, "structure": {"cell": {"a": 5.314, "b": 10.552, "c": 5.543, "beta": 93.17}, "sites": [["Pb", "2a", 0.0058, 0, 0.019], ["Pb", "2a", 0.0146, 0.7332, 0.4953], ["Pb", "2a", 0.476, 0.2487, 0.0526], ["Ge", "2a", 0.4758, 0.0082, 0.5536], ["O", "2a", 0.1248, 0.6936, 0.8933], ["O", "2a", 0.2, 0.5434, 0.4029], ["O", "2a", 0.3332, 0.0691, 0.8109], ["O", "2a", 0.3296, 0.0904, 0.3058], ["O", "2a", 0.4265, 0.8446, 0.5323]], "relaxed_in": "r²SCAN", "starting_structure": "a measured one from the Crystallography Open Database"}, "ground_state": {"method": "r²SCAN", "program": "dft", "energy_above_hull_meV_per_atom": 0, "magnetic_order": "none"}, "notes_on_the_results": {"notes": ["The bands have a gap of 2.59 eV, against a gap of 2.76 eV without spin–orbit coupling.", "Within 0.3 eV of their bottom, the conduction bands have minima at the zone-boundary point k = (0.5, 0, −0.5) (one valley). Here k is in the reciprocal axes of the conventional cell. Valleys with a barrier of under 15 meV between them count as one. Where two bands cross, the interpolation can make the crossing look like a valley.", "The sums count the calculated bands' states within 1.2 eV of the band edges, with BoltzTraP2's limit on the Fermi function's argument (fd._FD_XMAX) set to 60. For the second set, our script finds the mean squared velocity at each energy in bins of 0.005 meV, on up to eight randomly shifted k-meshes.", "BoltzTraP2 interpolated the bands from 1,215 k-points that symmetry leaves distinct, and misses further points near the edges by about 1 meV. The crystal's lattice planes lie up to 10.6 Å apart, so each k-point near a band edge was put on a line of 16 across the zone, at right angles to those planes. As a check, the sums were repeated with lines of half as many, and with a Fourier series that is smoother from one line to the next, each time with other random shifts. That changes the given tables of Seebeck coefficients and conductivities by 2% or less, with a coefficient's size taken as at least 86 μV/K and at most 500.", "The remaining notes are on the crystal's structure and ground state.", "Learned potentials relaxed some other structures of this formula and put them higher, and DFT didn't calculate them, so one may still be lower."]}, "run_times": {"this_property": ["r²SCAN+SOC single point with band energies, 3 runs (18 atoms, 36 k-points): from 37 s (bands at 52 k-points) to 2.1 min (bands at 172 k-points) on 16 vCPUs (AMD EPYC), summing to 4.0 min.", "r²SCAN+SOC single point with band energies, 5 runs (18 atoms, 36 k-points): from 2.2 min (bands at 189 k-points) to 5.0 min (bands at 190 k-points) on 16 vCPUs (Intel Xeon), summing to 19 min.", "BoltzTraP2, band interpolation and Boltzmann transport, 3 runs (18 atoms, 22 bands): from 29 s (648 irreducible k-points) to 38 s (1,215 irreducible k-points) on 4 vCPUs, summing to 99 s.", "BoltzTraP2, band interpolation and search for valleys (18 atoms, 22 bands, 275 irreducible k-points): 3 s on 4 vCPUs (Intel Xeon).", "Together these used 6.1 vCPU-hours."]}}